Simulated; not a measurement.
{"formula": "Mn4Al11", "space_group": "P-1", "property": "dilute substitutional solute", "of": {"solute": "Mo"}, "method": {"name": "r²SCAN supercell, relaxed in a fixed cell and corrected for its strain", "program": "dft", "known_error": "In pure non-magnetic metals, plain r²SCAN missed 22 measured heats of solution by 0.13 eV on average and up to 0.5, 32 changes of volume by 0.6 Å³ and up to 3.8, with transition metals' the worst, and 18 bindings with a vacancy by 0.07 eV and up to 0.2, and all three heats at saturation were 0.3 to 0.7 eV too high; no compound was checked; no magnet was checked in this functional."}, "notes": ["An element's sites are numbered in the order in which the structure lists them.", "The remaining notes are on the crystal's structure and ground state.", "r²SCAN can give a metal moments that are too large, or that the real one lacks, and can choose the wrong order."], "structure": {"cell": {"a": 5.006, "b": 5.099, "c": 8.804, "alpha": 74.72, "beta": 87.98, "gamma": 79.9}, "sites": [["Mn", "2i", 0.3235, 0.8635, 0.5969], ["Mn", "2i", 0.3373, 0.6107, 0.1287], ["Al", "1a", 0, 0, 0], ["Al", "2i", 0.0659, 0.8441, 0.318], ["Al", "2i", 0.154, 0.5411, 0.8735], ["Al", "2i", 0.1602, 0.3003, 0.3778], ["Al", "2i", 0.4142, 0.3419, 0.6313], ["Al", "2i", 0.4763, 0.1054, 0.1274]], "relaxed_in": "r²SCAN", "starting_structure": "a measured one from the Crystallography Open Database"}, "values": {"replaces": "Mn", "site": ["Mn", "2i", 0.3373, 0.6107, 0.1287], "heat_of_solution_from_its_element_eV": -0.76, "chemical_potential_of_the_replaced_atom_for_that_heat_from_its_element_eV": -0.59, "heat_of_solution_at_saturation_eV": 0.36, "change_of_volume_Å3_per_solute_atom": 9.8}, "ground_state": {"method": "r²SCAN", "program": "dft", "energy_above_hull_meV_per_atom": 9, "magnetic_order": "ferrimagnetic"}, "notes_on_the_results": {"notes": ["One atom of Mo took the place of one of Mn or Al in a ferrimagnetic supercell of 60 atoms that repeats every 10.2 Å, and the atoms were relaxed in the fixed cell. Each of eight unlike sites was calculated.", "Its heat of solution on Mn2 is −0.76 eV, counted from bcc Mo (space group Im-3m), so dissolving it gives off heat. That is for the growth of the host that favours the solute most, with a chemical potential, counted from the element at 0 K, of −0.59 eV for Mn, in equilibrium with solid Mn₃Al₅ from Alexandria and solid Mn₃Al₁₀ from the Materials Project. The heat would be −0.42 eV on Mn1, 0.48 eV on Al4, 0.49 eV on Al5, 0.68 eV on Al3, 0.78 eV on Al2, 0.87 eV on Al6 and 1.14 eV on Al1, in the growth that favours each. At saturation the heat on Mn2 is 0.36 eV, with chemical potentials, counted from the elements at 0 K, of −1.11 eV for Mo and −0.59 eV for Mn, in equilibrium with solid Mn₃Al₅ from Alexandria, solid Mn₃Al₁₀ from the Materials Project and solid MoAl₃ from the Materials Project. That heat depends on how stable solid Mn₃Al₅ really is, for which only a predicted structure was used. The higher the heat at saturation, the less dissolves.", "With the Mo on Mn2, relaxing moves the nearest atoms: 10 Al by 0.01 to 0.12 Å outwards. The Mo ends 0.06 Å off the site, and as nearest neighbours has 10 Al at 2.51 to 2.77 Å. By the cell's stress and the host's bulk modulus, each atom of Mo would swell the crystal by 9.8 Å³, or 69% of a mean atom's volume. For the fixed cell's strain, 0.02 eV has been taken off its energy there. For a large misfit, larger cells changed the heats by up to 0.2 eV in our three tests, and may change them by more. The Mo has next to no moment. It changes the crystal's net moment by +1.08 μB.", "On Mn1 the Mo would change the volume by +5.9 Å³, has a moment of 0.29 μB along the host's, and has 10 Al at 2.49 to 2.78 Å and 1 Mn at 2.80 Å. On Al4 it would change the volume by +6.8 Å³, has a moment of 0.12 μB along the host's, and has 9 Al at 2.55 to 3.24 Å and 4 Mn at 2.69 to 2.79 Å. On Al5 it would change the volume by +8.5 Å³, has a moment of 0.29 μB against the host's, and has 4 Mn at 2.49 to 2.75 Å and 8 Al at 2.62 to 3.02 Å. On Al3 it would change the volume by +6.0 Å³, has a moment of 0.16 μB against the host's, and has 8 Al at 2.61 to 2.99 Å and 4 Mn at 2.63 to 2.75 Å.", "No site between the atoms was calculated. Each cell was relaxed again after the Mo had been pushed 0.3 Å off its place, so that no symmetry could hold it. That lowered the cell's energy by 0.18 eV for the lone Mo on Al1, and the results above are for that form. A lower form may still have been missed. Zero-point motion and the entropy of vibrations are left out."]}, "run_times": {"this_property": ["Choice of a supercell: 2 s on 16 vCPUs (AMD EPYC).", "r²SCAN single point (15 atoms, 720 k-points, spin-polarised): 2.0 min on 16 vCPUs (Intel Xeon Platinum 8488C).", "r²SCAN single point, 29 runs (spin-polarised): from 39 s (60 atoms, 3×3×3 k-mesh) to 12 min (60 atoms, 180 k-points) on 16 vCPUs (AMD EPYC), summing to 74 min.", "r²SCAN relaxation in a fixed cell, 25 runs (60 atoms, 3×3×3 k-mesh, spin-polarised): from 54 s (5 steps) to 5.7 min (6 steps) on 16 vCPUs (AMD EPYC), summing to 49 min.", "Together these used 33 vCPU-hours.", "Its runs, timed or not, include those on the perfect crystal, but not any shared ones behind its elements' energies and its competing phases."]}}